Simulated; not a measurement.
{"formula": "PbPu(AsO4)2", "space_group": "C2/m", "property": "orbital make-up of the electronic states", "method": {"name": "r²SCAN, with Löwdin's projections of the states", "program": "our DFT code", "known_error": "In our tests on 61 crystals, our DFT code and VASP agreed within 0.05 eV on a centre and 1 point on a share nine times in ten, but another choice of orbitals often changes a share by 10 to 60% of itself, and typically moves a centre by 0.1 eV, or by 0.3 for an early metal's d and 0.7 for a metal's p."}, "notes": ["Our DFT code projects the states on free atoms' orbitals, made orthogonal by Löwdin's method, and our own script averages over energy, so counts and shares are approximate.", "A shell's centre is the mean energy of the middle 80% of its filled states, over all its element's atoms, and its marks are the means around their 10% and 90% points. Its count includes its share of the bonds, so a formally empty shell has one too.", "What a shell has below the lowest energy that is counted, as in the 2s bands of N, O and F, is left out, so its count can be short.", "Energies are from the valence-band top, and states are counted down to −12 eV, or −17 for Pb 6s and As 4s. A shell may have gaps between its marks, so its centre is a mean and needn't be a level. Weight in a distant band can pull a mark far out, and the centre too.", "In reality the 5f states of Pu are much changed by spin–orbit coupling and by correlation, which are left out, so their figures are only a rough guide.", "The shares of the highest filled and the lowest empty state are means over any states that are degenerate with them. Those within 0.3 eV can differ, since a flatter band nearby can outweigh that state.", "The rest of the states lies in shells that aren't named, such as most elements' outer s, or in no orbital, as between the atoms. Most metals' empty p shells aren't projected on, so their neighbours' counts and shares take in part of that weight.", "The d shell of Pu is wide enough to take in part of the neighbours' states, so its weight in the filled states can be too high.", "These states are calculated without spin–orbit coupling, which would split Pb 6p.", "The remaining notes are on the crystal's structure and ground state.", "A partly filled 5f shell has several states in r²SCAN, and a calculation can end in one that is up to 0.1 eV per atom above the lowest, with another gap and another ranking of the magnetic orders.", "r²SCAN puts the filled 5f levels of plutonium too high and the empty ones too low, so the real gap may be much wider than r²SCAN's, as it was by 1.5 to 2 eV in our tests of three dioxides.", "With spin–orbit coupling a gap in r²SCAN is usually too narrow, so it needn't be nearer the real one than the gap without.", "r²SCAN can choose the wrong magnetic order, or give one to a crystal that really has none."], "caution": "The crystal's structure or ground state is in some doubt; see the notes after the results.", "structure": {"cell": {"a": 8.516, "b": 5.814, "c": 7.789, "beta": 91.39}, "sites": [["Pb", "2a", 0, 0, 0], ["Pu", "2c", 0, 0, 0.5], ["As", "4i", 0.37, 0, 0.7397], ["O", "4i", 0.2495, 0, 0.5625], ["O", "4i", 0.2876, 0, 0.9295], ["O", "8j", 0.0186, 0.2581, 0.2827]], "relaxed_in": "r²SCAN", "starting_structure": "a calculated one from the Alexandria database"}, "values": {"filled_shells": {"Pb 6s": {"electrons_per_atom": 1.9, "centre_eV": -5.59, "lower_mark_eV": -7.8, "upper_mark_eV": -1.0}, "Pb 6p": {"electrons_per_atom": 0.7, "centre_eV": -3.62, "lower_mark_eV": -5.9, "upper_mark_eV": -2.1}, "Pu 6d": {"electrons_per_atom": 1.3, "centre_eV": -4.28, "lower_mark_eV": -7.6, "upper_mark_eV": -2.2}, "Pu 5f": {"electrons_per_atom": 4.8, "centre_eV": -0.96, "lower_mark_eV": -3.4, "upper_mark_eV": -0.1}, "As 4s": {"electrons_per_atom": 0.5, "centre_eV": -8.93, "lower_mark_eV": -9.3, "upper_mark_eV": -7.7}, "As 4p": {"electrons_per_atom": 1.2, "centre_eV": -5.29, "lower_mark_eV": -6.1, "upper_mark_eV": -3.3}, "O 2p": {"electrons_per_atom": 4.9, "centre_eV": -3.08, "lower_mark_eV": -6.3, "upper_mark_eV": -1.3}}, "shares_within_0.3_eV_of_the_valence_band_top_percent": {"Pu 5f": 79, "O 2p": 17, "the rest": 3}, "shares_within_0.3_eV_of_the_conduction_band_bottom_percent": {"Pu 5f": 85, "O 2p": 10, "As 4p": 1, "the rest": 3}, "shares_of_the_highest_filled_state_percent": {"Pu 5f": 68, "O 2p": 29, "the rest": 2}, "shares_of_the_lowest_empty_state_percent": {"Pu 5f": 90, "O 2p": 5, "As 4s": 1, "As 4p": 1, "the rest": 4}, "other_spins_edge_below_the_valence_band_top_eV": 0.77, "other_spins_edge_above_the_conduction_band_bottom_eV": 1.08, "top_and_bottom_have_opposite_spins": false}, "ground_state": {"method": "r²SCAN", "program": "our DFT code", "energy_above_hull_meV_per_atom": 46, "magnetic_order": "ferromagnetic", "kind_of_order_is_decided_in_this_method": false}, "notes_on_the_results": {"notes": ["The remaining notes are on the crystal's structure and ground state.", "The ground state's moments on plutonium are the spins alone, without the orbital moments that spin–orbit coupling brings. The real moments on plutonium, and their order, may be quite different, or they may vanish.", "The magnetic order is undecided, since the lowest states are too close to rank with confidence.", "The gap depends on the order: in r²SCAN and on the same k-points, another state, with opposed spins and no net moment, has a gap that is 0.18 eV wider."]}, "run_times": {"this_property": ["Our DFT code, r²SCAN single point with density of states (12 atoms, 100 k-points, 1,008-point k-mesh for the density of states, spin-polarised): 43 s on 16 vCPUs (Intel Xeon)."]}}